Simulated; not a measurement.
{"formula": "Rb2KTlBr4", "space_group": "P2/m", "property": "band gap", "method": {"name": "HSE06, without phonons or spin–orbit coupling, but for the values that name the coupling", "program": "dft", "known_error": "In our tests on ten halides of Tl or Pb, HSE06 without spin–orbit coupling missed the measured gap by 0.3 eV on average, either way."}, "notes": ["The change that spin–orbit coupling makes to the gap is from HSE06 made self-consistent with it.", "In our tests on five halides of Tl or Pb, HSE06's gap with the coupling was 0.4 to 1.0 eV narrower than the measured one.", "Coordinates of k are in the reciprocal axes of the conventional cell."], "values": {"band_gap_eV": 4.61, "gap_type": "indirect", "valence_top_at": "zone-boundary point k = (0, 0, 0.5)", "conduction_bottom_at": "zone-boundary point k = (0.5, 0, 0)", "least_direct_gap_eV": 4.65, "least_direct_gap_at": "zone-boundary point k = (0.5, 0, 0)", "band_gap_with_spin_orbit_eV": 4.36, "least_direct_gap_with_spin_orbit_eV": 4.4}, "structure": {"cell": {"a": 8.201, "b": 4.742, "c": 8.236, "beta": 109.42}, "sites": [["Rb", "1a", 0, 0, 0], ["Rb", "1f", 0, 0.5, 0.5], ["K", "1e", 0.5, 0.5, 0], ["Tl", "1g", 0.5, 0, 0.5], ["Br", "2m", 0.2613, 0, 0.7563], ["Br", "2n", 0.2591, 0.5, 0.25]], "relaxed_in": "r²SCAN+rVV10", "starting_structure": "a calculated one from the Alexandria database"}, "ground_state": {"method": "r²SCAN+rVV10", "program": "dft", "energy_above_hull_meV_per_atom": 13, "band_gap_eV": 4.09, "band_gap_with_spin_orbit_eV": 3.83, "magnetic_order": "none"}, "run_times": {"this_property": ["HSE06 single point with band energies, 2 runs (8 atoms): 7 s (12 k-points, bands at 1 k-point) and 19 s (16 k-points, bands at 2 k-points) on 16 vCPUs (Intel Xeon).", "HSE06+SOC single point with band energies (8 atoms, 12 k-points, bands at 1 k-point): 32 s on 16 vCPUs (Intel Xeon).", "Together these used 15 vCPU-minutes."]}}